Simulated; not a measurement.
{"formula": "Sr2Fe(PO4)3", "space_group": "C2/c", "property": "magnetic ground state among collinear orders", "method": {"name": "r²SCAN+U (U = 2.5 eV on Fe)", "program": "dft", "known_error": "On oxides and halides with a U in our tests, it told rightly whether a magnet has a net moment or is an antiferromagnet in 158 of 184, missed measured ordered moments by 0.3 μB on average, and gave an order to 10 of 11 that really have none. Its competing phases and elements may have used any of our builds. Put on one zero, their energies agreed within 0.13 meV per atom in nine of ten, but about one magnetic run in fifty ended in another state."}, "notes": ["The moments are spins alone, and a site's is that within a sphere whose radius is about 0.4 of its atom's shortest bond.", "A label such as O1 counts that element's sites, in the structure's order.", "In our tests on oxides, the gap in r²SCAN with a U missed measured ones by 0.5 eV on average, and was about as often too wide as too narrow."], "caution": "Some of these results are doubtful; see the notes after them.", "values": {"magnetic_order": "antiferromagnetic", "kind_of_order_is_decided_in_this_method": true, "net_moment_μB_per_formula_unit": 0.0, "site_moments_μB": {"Fe": [4.04, -4.04], "O1": [0.37, -0.37], "O2": [0.03, -0.03], "O3": [0.09, -0.09], "O4": [0.25, -0.25], "O5": [0.05, -0.05], "O6": [0.1, -0.1]}, "list_of_orders": [{"order": "the ground state's order (spins opposed in none of the Fe–Fe pairs at 4.69 Å and all at 7.26 Å)", "energy_meV_per_magnetic_atom": -23}, {"order": "spins opposed in all of the Fe–Fe pairs at 4.69 Å and all at 7.26 Å", "energy_meV_per_magnetic_atom": -19.8}, {"order": "spins opposed in all of the Fe–Fe pairs at 4.69 Å and half at 7.26 Å", "energy_meV_per_magnetic_atom": -16.1}, {"order": "spins opposed in half of the Fe–Fe pairs at 4.69 Å and half at 7.26 Å", "energy_meV_per_magnetic_atom": -5.6}, {"order": "parallel spins", "energy_meV_per_magnetic_atom": 0}]}, "structure": {"cell": {"a": 11.135, "b": 11.469, "c": 8.884, "beta": 125.44}, "sites": [["Sr", "8f", 0.2028, 0.0391, 0.2959], ["Fe", "4c", 0.25, 0.25, 0], ["P", "4e", 0, 0.5198, 0.25], ["P", "8f", 0.0578, 0.1944, 0.5459], ["O", "8f", 0.0664, 0.4439, 0.172], ["O", "8f", 0.0887, 0.0887, 0.4681], ["O", "8f", 0.1111, 0.198, 0.0545], ["O", "8f", 0.1136, 0.3095, 0.5191], ["O", "8f", 0.136, 0.4078, 0.8938], ["O", "8f", 0.1328, 0.173, 0.7546]], "relaxed_in": "r²SCAN+U (U = 2.5 eV on Fe)", "starting_structure": "a calculated one from the Materials Project"}, "ground_state": {"method": "r²SCAN+U", "program": "dft", "energy_above_hull_meV_per_atom": 133}, "notes_on_the_results": {"notes": ["By their coarse meshes of k-points, the list's energies can be several meV off.", "Spins are parallel out to 4.70 Å, and opposed in all of the Fe–Fe pairs at 7.25 Å and in all at 7.99 Å. The spins form alternating (010) layers, 5.7 Å apart.", "This is the lowest state found from eight collinear starts. The list's distances and energies, per Fe, are from rougher runs with fewer k-points, on the structure relaxed from parallel spins. With the two compared states relaxed and with the full k-points, this state lies 27 meV per Fe below parallel spins. The list leaves out further states, from +1.3 up."]}}